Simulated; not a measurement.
{"material": "amorphous Si₅₀K₂₅P₂₅ oxide", "nominal_atomic_percent": {"K": 9.09, "O": 63.64, "P": 9.09, "Si": 18.18}, "how_its_cells_were_made": "The learned potential PET-MAD-S 1.6 cooled 6 melts of about 99 atoms (starting temperature 3500 to 4400 K) at 77 to 97 K/ps, with its pressure corrected to DFT's, to 45% of their starting temperature, and then to 300 K in a few ps. VASP, in r²SCAN+rVV10 without spin, then relaxed each glass's atoms and volume at 0 K. Springs kept the hot anions from pairing. So fast a quench leaves more disorder than a real glass has, and the composition may really crystallise or unmix.", "cells": 6, "density": {"method": "The volume that VASP's r²SCAN+rVV10 gave after the learned potential's quench.", "known_error": "It was 4% from the measured density (root mean square) in 45 oxide glasses and dense films.", "g_per_cm3": 2.31}, "thermal_conductivity": {"method": "Calculated by the harmonic theory of Allen and Feldman, in r²SCAN+rVV10 without spin, by our plane-wave PAW DFT code. That relaxed each cell's atoms again at its volume, to 0.003 eV/Å, and found its force constants by perturbation theory, at 500 eV and Γ. They were interpolated to 4×4×4 wavevectors, with the long-ranged forces of the Born charges. A mode's diffusivity sums its couplings to the others by the heat flux, and we gave that sum's delta function a Gaussian's standard deviation of 1.4 meV, which is four spacings of the lower half of the modes. The modes have Bose–Einstein statistics, and the structure is frozen at every temperature. Anharmonicity, the long free paths of sound waves, any electrons' heat and a film's interfaces are left out.", "known_error": "It usually reads low, and it failed its check on films. For about 55 bulk oxide glasses at room temperature, it gave a median 0.8 of the measured value, and 0.65 to 1.1 for eight in ten. About a quarter of those were measured as diffusivities, which we multiplied by our own heat capacities. For 19 oxide and nitride films the median was 0.8 too, but that range was 0.5 to 1.6, and it predicted the changes between one laboratory's films no better than assuming none. In–Zn and In–Ga–Zn oxides read 0.45 to 0.75, and no oxide of Hf or Zr could be checked. Other temperatures are nearly unchecked, and the cold values can be much lower still, as Si₃N₄'s was at 100 K.", "numerical_tests": "In tests on three to fourteen oxide cells each, other k-points, a higher cutoff or HSE06 moved the value at 300 K by under 2%. Twice the atoms moved Al₂O₃'s by 2%, and SiO₂'s by −1 ± 8%. VASP's force constants, with our own sum, agreed within 3% in two cells.", "at_300_k_w_per_m_k": 0.541, "its_standard_error_over_the_cells": 0.02, "by_cell_at_300_k_w_per_m_k": {"1": 0.527, "2": 0.463, "3": 0.496, "4": 0.583, "5": 0.543, "6": 0.631}, "thermal_diffusivity_at_300_k_mm2_per_s": 0.321, "by_temperature_w_per_m_k": {"100 K": 0.311, "150 K": 0.399, "200 K": 0.46, "250 K": 0.506, "300 K": 0.541, "400 K": 0.59, "500 K": 0.623, "600 K": 0.644}}, "minimum_thermal_conductivity": {"method": "Cahill and Pohl's formula, for comparison, with the speeds of sound from Voigt's averages of VASP's r²SCAN+rVV10 elastic constants. For those a learned potential proposed how the ions follow a strain.", "known_error": "For about 75 oxides and nitrides, the value at 300 K was a median 1.0 times the measured one, and 0.7 to 1.6 for eight in ten. Such cells' Young's moduli average about a fifth under the measured ones, so the speeds are probably a tenth low.", "longitudinal_and_transverse_speeds_km_per_s": [4.21, 2.52], "at_300_k_w_per_m_k": 0.77, "at_high_temperature_w_per_m_k": 0.83}, "thermodynamics": {"method": "Our harmonic sums over the same r²SCAN+rVV10 modes of our DFT code, at constant volume.", "known_error": "They weren't checked against measurements. They leave out anharmonicity, expansion, the glass transition and the configurational entropy.", "heat_capacity_j_per_g_k": {"100 K": 0.319, "150 K": 0.452, "200 K": 0.562, "250 K": 0.652, "300 K": 0.728, "400 K": 0.844, "500 K": 0.924, "600 K": 0.978}, "vibrational_entropy_at_300_k_j_per_k_and_mole_of_atoms": 17.7, "zero_point_energy_mev_per_atom": 95.5}, "vibrations": {"method": "Our sums over the same harmonic r²SCAN+rVV10 modes and Allen–Feldman diffusivities of our DFT code, with the cells pooled. A participation ratio is 1 where all atoms share a mode's energy equally.", "known_error": "They weren't checked against measurements. In four cells of various glasses, VASP's wavenumbers agreed within about 5 cm⁻¹ (root mean square). So small a cell describes the lowest band poorly, and overstates a localised mode's participation ratio.", "columns": ["per cent of the modes", "their mean diffusivity in mm²/s", "per cent of the conductivity at 300 K", "their mean participation ratio at Γ", "per cent of the infrared intensity at Γ, by the Born charges of every cell"], "by_wavenumber_per_cm": {"0 to 100": [11.2, 0.524, 28.7, 0.27, 0.6], "100 to 200": [15.2, 0.41, 29.5, 0.32, 1.7], "200 to 300": [10.2, 0.289, 12.9, 0.39, 1.1], "300 to 400": [11.0, 0.261, 11.3, 0.38, 3.2], "400 to 500": [10.3, 0.223, 7.9, 0.39, 9.4], "500 to 600": [6.5, 0.17, 3.2, 0.34, 4.1], "600 to 700": [4.8, 0.168, 1.9, 0.26, 3.1], "700 to 800": [5.9, 0.157, 1.7, 0.25, 5.7], "800 to 900": [3.9, 0.094, 0.6, 0.16, 5.1], "900 to 1000": [4.6, 0.094, 0.5, 0.1, 20.0], "1000 to 1100": [6.4, 0.2, 1.0, 0.17, 25.0], "1100 to 1200": [6.0, 0.199, 0.7, 0.17, 12.1], "1200 to 1300": [2.8, 0.082, 0.1, 0.06, 6.0], "1300 to 1400": [1.2, 0.072, 0.0, 0.04, 2.6]}}, "dielectric_response": {"method": "Perturbation theory in r²SCAN+rVV10 by our DFT code, on a shifted 2×2×2 mesh, with the ions' part from the harmonic modes at Γ. One soft mode can dominate that part in a cell, so these are medians over every cell.", "known_error": "These weren't themselves checked against measurements. In 356 oxide cells both constants were a median 2% above those of a method in VASP, whose static constant erred by about 25% against measured oxides. That one was 1.6 to 1.8 times too high for five of nine films with much La or Zr, and only 0.4 to 0.6 of the four highest measured constants, those of Nb₂O₅, SrTa₂O₆, LaLuO₃ and a bismuth borate.", "electronic_dielectric_constant": 2.18, "static_dielectric_constant": 5.35, "mean_born_charges_e": {"K": 1.19, "O": -1.52, "P": 3.2, "Si": 3.14}}, "run_times": ["r²SCAN+rVV10 relaxation, perturbation theory with a field and Allen–Feldman sums in our DFT code, 6 runs (99 atoms): 434 to 555 s each on 16 vCPUs (AMD EPYC)."]}